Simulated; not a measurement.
{"formula": "LaAmI4", "space_group": "C2/c", "property": "effective masses", "method": {"name": "r²SCAN+rVV10 without spin–orbit coupling or phonons, as the bare bands' conductivity masses, averaged over each edge's carriers at 300 K", "program": "The DFT code and BoltzTraP2 26.3.1", "known_error": "We have no test on magnets or on f bands, whose masses depend strongly on the functional."}, "notes": ["A carrier's mass is the harmonic mean over directions.", "The distance to the next band is the least at one k-point, among the states within 0.1 eV of the edge.", "The masses are averaged over magnetic domains.", "The moments are held in their order, which a real crystal may have lost at 300 K. Another order, even of nearly the same energy, can halve or double a heavy mass.", "In reality an actinide's 5f bands are much changed by spin–orbit coupling and by correlation, which are left out, so the figures for any edge that is made of them are only a rough guide.", "The remaining notes are on the crystal's structure and ground state.", "Nearly all the compounds of Am from which the hull is built are copies of like elements' compounds, so a missing competing phase is likelier than usual.", "In our tests against measurement, r²SCAN bound trivalent americium too weakly, by about 0.8 eV for each Am atom, and tetravalent by 0.4. So it can make americium divalent where it really isn't.", "r²SCAN puts the filled 5f levels of americium too high and the empty ones too low, so the real gap may be much wider than r²SCAN's, as it was by 1.5 to 2 eV in our tests of three dioxides.", "The ground state's band edges weren't searched for again with spin–orbit coupling, so its gap with that may be too wide. The ground state's two gaps alone don't show whether spin–orbit coupling has inverted the bands.", "r²SCAN+rVV10 can choose the wrong magnetic order, or give one to a crystal that really has none."], "values": {"electron_mass_mₑ": 1.7, "electron_masses_by_direction_mₑ": {"at 20° from [101]": 0.89, "along [10−1]": 2.1, "along b": 4.7}, "electron_density_of_states_mass_mₑ": 3.1, "effective_density_of_conduction_states_at_300_K_per_cm3": 1.4e+20, "distance_to_the_next_conduction_band_of_its_spin_eV": 0.0, "hole_mass_mₑ": 0.37, "hole_masses_by_direction_mₑ": {"along c": 0.13, "normal to the bc plane": 13, "along b": 29}, "hole_density_of_states_mass_mₑ": 2.2, "effective_density_of_valence_states_at_300_K_per_cm3": 8.2e+19, "distance_to_the_next_valence_band_of_its_spin_eV": 0.0}, "structure": {"cell": {"a": 10.172, "b": 14.69, "c": 7.461, "beta": 125.39}, "sites": [["La", "4e", 0, 0.0002, 0.25], ["Am", "4e", 0, 0.634, 0.25], ["I", "8f", 0.1249, 0.1811, 0.0924], ["I", "8f", 0.1903, 0.4378, 0.2591]], "relaxed_in": "r²SCAN+rVV10", "starting_structure": "a guess, made by putting other elements into another crystal's structure, with its cell estimated from like compounds, by learned potentials and a fit to DFT's volumes"}, "ground_state": {"method": "r²SCAN+rVV10", "program": "dft", "energy_above_hull_meV_per_atom": 0, "magnetic_order": "antiferromagnetic"}, "notes_on_the_results": {"notes": ["The magnetic cell is twice as large as the crystal's primitive cell. That folds the bands, so the next band can be the same one, brought from another wavevector."]}, "run_times": {"this_property": ["r²SCAN+rVV10 single point with band energies, 6 runs (24 atoms, 126 k-points, spin-polarised): from 11 min (bands at 42 k-points) to 18 min (bands at 273 k-points) on 16 vCPUs (AMD EPYC), summing to 90 min.", "BoltzTraP2, band interpolation and Boltzmann transport (24 atoms, 30 bands, 695 irreducible k-points): 50 s on 4 vCPUs (AMD EPYC).", "Together these used 24 vCPU-hours."]}}